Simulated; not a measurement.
{"formula": "Ba2CeTiO6", "space_group": "C2/m", "property": "band gap", "method": {"name": "HSE06, without phonons or spin–orbit coupling, but for the values that name the coupling", "program": "dft", "known_error": "In our three tests on gaps that end in an empty f level, HSE06 without spin–orbit coupling lay 0 to 1.1 eV above the measured optical gap."}, "notes": ["Coordinates of k are in the reciprocal axes of the conventional cell."], "structure": {"cell": {"a": 10.303, "b": 5.947, "c": 5.957, "beta": 125.3}, "sites": [["Ba", "4i", 0.2498, 0, 0.7496], ["Ce", "2a", 0, 0, 0], ["Ti", "2d", 0, 0.5, 0.5], ["O", "4i", 0.2652, 0, 0.2438], ["O", "8j", 0.0108, 0.2649, 0.2762]], "relaxed_in": "r²SCAN", "starting_structure": "a calculated one, made by putting other elements into a structure from the Materials Project or the Crystallography Open Database and relaxing it with the learned potential PET-OMat"}, "values": {"band_gap_eV": 4.01, "gap_type": "indirect", "valence_top_at": "Γ", "conduction_bottom_at": "zone-boundary point k = (1, 0, −0.5)", "least_direct_gap_eV": 4.08, "least_direct_gap_at": "Γ", "band_gap_with_spin_orbit_eV": 3.92}, "ground_state": {"method": "r²SCAN", "program": "dft", "energy_above_hull_meV_per_atom": 12, "band_gap_eV": 2.47, "magnetic_order": "none"}, "notes_on_the_results": {"notes": ["The gap with spin–orbit coupling is HSE06's, less the 0.09 eV that the coupling takes from the gap in r²SCAN on this structure."]}, "run_times": {"this_property": ["HSE06 single point with band energies (10 atoms, 4×4×4 k-mesh, bands at 4 k-points): 62 s on 16 vCPUs (Intel Xeon).", "r²SCAN+SOC single point with band energies (10 atoms, 4×4×4 k-mesh, with a search for the band edges over many further k-points): 26 s on 16 vCPUs (Intel Xeon).", "Together these used 23 vCPU-minutes.", "Of these, the runs added for a study of the band edges with spin–orbit coupling (methods run: r²SCAN+SOC) used 6.9 vCPU-minutes.", "A calculation may also rest on runs that weren't added for it."]}}